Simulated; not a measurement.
{"formula": "La5Co2Ni", "space_group": "I4/mcm", "property": "altermagnetism and spin splitting", "method": {"name": "r²SCAN", "program": "The DFT code and BoltzTraP2 26.3.1", "known_error": "Its classing of a given order agreed with a second analysis for all 137 antiferromagnets in our tests, and r²SCAN overstated the largest splitting by 40% in the one metal that we set against photoemission (Yang et al., arXiv:2405.12575)."}, "notes": ["These values belong to the calculated collinear order, which may well not be the real one, and another order would have others.", "The remaining notes are on the crystal's structure and ground state.", "r²SCAN puts the magnetic metals Cr, Fe and Co too low in energy beside many of their compounds, so one that has been made can seem unstable, most of all where that element is among its competing phases.", "r²SCAN can give a metal moments that are too large, or that the real one lacks, and can choose the wrong order."], "structure": {"cell": {"a": 7.32, "c": 15.4}, "sites": [["La", "4c", 0, 0, 0], ["La", "16l", 0.1797, 0.6797, 0.1454], ["Co", "8h", 0.3932, 0.8932, 0], ["Ni", "4a", 0, 0, 0.25]], "relaxed_in": "r²SCAN", "starting_structure": "a guess, made by putting other elements into a known structure and scaling its cell"}, "values": {"is_altermagnet": true, "largest_spin_moment_within_a_sphere_μB": 1.44, "wave_type": "d", "mean_splitting_in_the_top_1_eV_of_filled_states_eV": 0.056, "mean_splitting_in_the_bottom_1_eV_of_empty_states_eV": 0.045, "largest_splitting_in_those_filled_states_eV": 0.34, "largest_spin_polarisation_of_a_current_percent": 6, "is_clearly_below_other_sorts_of_order": null, "best_other_order_less_best_altermagnet_meV_per_magnetic_atom": 16}, "ground_state": {"method": "r²SCAN", "program": "dft", "energy_above_hull_meV_per_atom": 117, "magnetic_order": "antiferromagnetic"}, "notes_on_the_results": {"notes": ["In the calculated order, spins are parallel out to 2.21 Å, and opposed in all of the Co–Co pairs at 4.22 Å and in none at 5.97 Å. The real crystal's pattern can be another.", "It is an altermagnet, of d-wave type. No translation or inversion takes one spin's atoms to the other's, but a fourfold rotation does. So the two spins' bands are split, with a sign that changes across two surfaces through Γ. Of the orders that were searched, the best that isn't an altermagnet lies 16 meV per Co higher. That compares the best order of each sort on the structure and k-points of the search's rougher runs, and so leaves out what each gains by relaxing. The two oppose about the same shares of the near pairs of spins, so a list of orders by those shares may show them as one. An order that alternates from cell to cell is no altermagnet. For each of the 3 distinct ways to double the cell, the one that is most like this order was also run, with no atom moved from this order's own relaxed structure. The lowest of those, which alternates across the (001) planes, lies 28 meV per Co higher. The energy that is given for the best other order counts the lowest of the doubled cells too.", "The splittings leave out spin–orbit coupling, and are between each band and the same band of the other spin at its k-point. A mean splitting is over a mesh of 251 k-points that is skewed to keep off the planes where symmetry allows no splitting. The largest splitting found in the top 1 eV of the filled states is 0.34 eV, between −0.85 and −0.51 eV from the Fermi level, at a point near k = (0.1, 0.1, 1). Bands are paired in order of energy, which understates a splitting where they cross. By BoltzTraP2, at 300 K and with one relaxation time for both spins, a current is polarised by up to 6%, one way along [1 1 0] and the other way along [1 −1 0]. Here k is in the reciprocal axes of the conventional cell."]}, "run_times": {"this_property": ["r²SCAN single point with band energies (16 atoms, 245 k-points, bands at 125 k-points, spin-polarised): 2.0 min on 16 vCPUs (Intel Xeon).", "BoltzTraP2, band interpolation and Boltzmann transport for one spin (16 atoms, 14 bands, 110 irreducible k-points): 2 s on 16 vCPUs (AMD EPYC).", "r²SCAN single point, 4 runs (spin-polarised): from 19 s (16 atoms, 128 k-points) to 2.8 min (32 atoms, 64 k-points) on 16 vCPUs, summing to 5.9 min.", "Together these used 2.1 vCPU-hours."]}}